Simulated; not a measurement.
{"formula": "Sc4Mg3Zr", "space_group": "P4/mmm", "property": "optical response and colour of a metal", "method": {"name": "r²SCAN", "program": "dft", "known_error": "In our tests on 21 metals, its reflectance near 633 nm missed the measured one by 4 percentage points in the median, but by 19 to 28 in copper, TiN and AuAl₂, and in an earlier test by 38 in VN."}, "notes": ["The spectrum is that of independent particles, without local fields or spin–orbit coupling. The free electrons' damping isn't calculated, but taken as 0.1 eV. The transitions between bands are smeared by 0.1 eV, and their lifetimes, which would smooth peaks and dips, are left out.", "A reflectance is a flat surface's at normal incidence, and the colour is that of its mirror reflection in daylight. They and ε are means over polarisations. The film is free-standing and has that mean ε, and the sunlight is AM1.5G. The sphere is far smaller than the wavelength, and a value for a range is a mean over photon energy.", "The lowest plasmon is taken as the first energy at which ε₁ rises through zero with an ε₂ under 2, or under 5 if that zero is sharp. The strongest peak of energy loss can lie far higher. Over 8 eV ε₁ often grazes zero, so the plasmon can be many eV wide, and another zero could have counted. Its energy hasn't been tested against measurement."], "structure": {"cell": {"a": 3.276, "c": 17.61}, "sites": [["Sc", "2g", 0, 0, 0.1246], ["Sc", "2g", 0, 0, 0.3763], ["Mg", "1c", 0.5, 0.5, 0], ["Mg", "2h", 0.5, 0.5, 0.2482], ["Zr", "1d", 0.5, 0.5, 0.5]], "relaxed_in": "r²SCAN", "starting_structure": "a calculated one from the Alexandria database"}, "values": {"unscreened_plasma_energy_of_free_electrons_eV": 3.1, "least_unscreened_plasma_energy_over_polarisations_eV": 1.84, "polarisation_of_plasmon_and_onset": "across c", "lowest_plasmon_eV": 12.87, "interband_onset_eV": null, "reflectance_percent": {"450 nm": 52, "550 nm": 54, "633 nm": 56, "650 nm": 58}, "permittivity_at_633_nm": {"ε1": -5.1, "ε2": 15}, "interband_ε2": {"0.5 eV": 67, "0.75 eV": 47, "1 eV": 37, "1.25 eV": 25, "1.5 eV": 20, "2 eV": 14, "3 eV": 9.9, "5 eV": 6.0}, "plasmonic_quality_−ε1/ε2_at_633_nm": 0.35, "colour_CIELAB": {"L*": 78, "a*": 1, "b*": 2, "C*": 2}, "sunlight_absorbed_by_an_opaque_piece_percent": 39, "daylight_through_a_10_nm_film_percent": 31, "width_of_hyperbolic_range_eV": 0.0, "absorption_of_a_small_sphere_in_water_um2_per_um3": {"400 to 700 nm": 21, "700 to 1350 nm": 6.0}, "mean_interband_ε2_from_800_to_2500_nm": 37}, "ground_state": {"method": "r²SCAN", "program": "dft", "energy_above_hull_meV_per_atom": 16, "magnetic_order": "none"}, "notes_on_the_results": {"notes": ["The free electrons' plasma energy is 3.10 eV (3.6 across c and 1.8 along c). The plasmon is given for light polarised across c, where the crystal conducts best. With the transitions between bands, the lowest plasmon lies at 12.87 eV, where that polarisation's ε₁ rises through zero and ε₂, with the free electrons' part, is 0.26.", "Up to 8 eV, the mean ε₂ of the transitions between bands has a local peak of 7.7 at 5.4 eV. For light polarised across c, the ε₂ of the transitions between bands is already over 1 at 0.3 eV, the lowest energy that is looked at, so no onset is given. A clear window, in which it stays under 1 just above the plasmon, is looked for only where the plasmon lies under 5 eV.", "At 633 nm, depending on the polarisation, it reflects 55% across c and 60% along c, a contrast of 5 points.", "The absorption of a small sphere of it in water has no strong, clear peak between 0.5 and 5 eV, but rises to 73 μm² per μm³ by 5 eV. The sphere's plasmon needs ε₁ near −3.5 and a small ε₂."]}, "run_times": {"this_property": ["r²SCAN single point with independent-particle optics (8 atoms, 507 k-points, 124 bands, k·p interpolation between the k-points): 78 s on 4 vCPUs (AMD EPYC)."]}}